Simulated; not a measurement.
{"property": "formation energy and charge levels of a defect in a 2D semiconductor or insulator", "host": "monolayer InSe (GaSe type)", "formula": "InSe", "defect": "the atoms of O₂ on a site of Se", "symbol": "O₂_Se", "series": ["Groups on a site of Se, in monolayer InSe, with what is put in changing", "Monolayers with O₂ on the site of an anion, with the host changing"], "method": "Plane-wave PAW DFT in our DFT code, on a free-standing monolayer that repeats only in its plane, with no symmetry and no vibrations. r²SCAN+rVV10 made 107 rough relaxations in a cell of 36 sites at one k-point, from different sites, remade bonds, random moves and net spins, and from the lowest neutral shapes among 120 relaxations in the learned potential PET-MAD and in another. r²SCAN+rVV10 relaxed the lowest few at each charge in the main cell of 144 sites at Γ, and HSE06, which has no dispersion here, relaxed the lowest few of those, and each charge's shape at the next. r²SCAN+rVV10 also tried HSE06's lowest. rev-vdW-DF2 relaxed only r²SCAN+rVV10's lowest, or failing that HSE06's. Each of these three functionals has its own lattice, which is held. Forces were brought under 0.025 eV/Å. The charges from −2 to +2 were tried. The screened hybrid is a single point on HSE06's structure. It is r²SCAN with a share of exact exchange that follows the sheet's calculated screening, from 14% at short range to 100% at long range. Spin–orbit coupling is only in the values that name it, which are single points with any moment along the normal. Each listed charge's lowest state in the main cell was tested by our DFT code's search for lower electronic states. A charged cell is corrected to a lone defect by our own form of the dielectric-slab correction (after Komsa and others, Phys. Rev. X 4, 031044), with r²SCAN+rVV10's static polarisabilities and the far atoms' potentials.", "lab_check_and_known_error": "This kind missed its lab check for levels, sites and ionisation energies, and passed it for the type of doping. The levels were measured by tunnelling in Mo and W dichalcogenides on substrates, while these sheets are free, and are themselves uncertain by 0.1 to 0.35 eV. With spin–orbit shifts added, HSE06's one-electron levels missed 21 measured depths by 0.30 eV on average (14% of the gap, against a mark of 10%), mostly by being shallower, and ordered 87% of clearly different pairs rightly. Its charge transition levels missed 12 by 0.29 eV (15%), the screened hybrid's by 0.27 (14%), and both ordered only 55% rightly. HSE06 had the measured type of doping in 24 of 26 cases, and the site, shape or spin in 10 of 14, some of them measured on thicker crystals, and two hosts' ionisation energies missed by 3% on average. Before doubtful measurements were set aside those were 25 of 29, 10 of 15 and, for three hosts, 6%. No formation energy was checked against a measurement. In r²SCAN+rVV10, and mostly in Mo and W dichalcogenides, a cell about twice as large moved formation energies and levels by 0.02 eV on average (under 1% of the mean energy or gap), though a shallow carrier's can move by 0.2. In that functional VASP repeated 49 formation energies to 0.02 eV on average (0.7% of their mean size), and 99 levels to under 0.01 eV (0.3% of the gap). In 59 cases from across this kind, a search with three times the starts found an HSE06 state that was over 0.1 eV lower (4% of a typical gap) at 10 of 195 charges, by up to 0.85 eV, though at none in a Mo or W dichalcogenide.", "definitions": "A defect counts as named while its guests stay near their sites and no other atom leaves its own by most of a bond. Other defects of the same atoms, such as swaps, weren't searched in full. Charge transition levels are thermodynamic, between the lowest shapes and spins found at each charge, and include the weakly screened energy of charging a sheet in vacuum. Of the band gaps, only the screened hybrid's and G₀W₀'s have that energy too, so a level just beyond another method's edge (a negative depth) can be inside a free sheet's gap. The screened hybrid's depths can be a few tenths of an eV too large, as its gap is mostly wider than G₀W₀'s and lacks spin–orbit coupling. A substrate or a dielectric would narrow the gap, and make donors and acceptors shallower. A carrier spreads over the cell if its mean weight on the outer half of the atoms is over 60% of that on all. A charge that is only such a carrier isn't counted, and a method that doesn't hold a charge has no value for its levels. A defect that is positive at mid-gap acts as a donor, and one that is negative as an acceptor, while a neutral one may still be a deep trap. There two charges are given where a level lies within 0.1 eV, and a neutral defect's spread carrier counts as given up. The screening length is 2π times the in-plane polarisability. One-electron levels are Kohn–Sham eigenvalues above that method's valence band, aligned by the far atoms with no charge correction. They're among the ten bands on either side of the last filled one, less those that spread over the cell. Without spin or spin–orbit coupling each holds two electrons. HSE06's solid reservoirs have r²SCAN+rVV10's cells, which are scaled to its own minimum unless they hold layers, chains or molecules. In a limit that is rich in one of the host's elements, the monolayer sets the other's, and no further compound is considered. A method in which the monolayer is unstable against its elements has no such limits. Heights count from the bent sheet, and nearest atoms are in Å from the defect's middle, with z along the normal. Moments are Hirshfeld's. A small v is a vacancy.", "notes": ["O₂_Se(+2) is counted, in r²SCAN+rVV10 and the runs that start from it, with another shape. There: One O lies 0.32 Å inwards and 0.21 Å sideways from a site of Se, with 3 In at 2.10, 2.12 and 2.14 Å. One O lies 0.23 Å from the sheet's middle plane, in a hollow, with 3 In at 2.09, 2.14 and 2.21 Å. Of the host's atoms, these have drawn together: In–In from 4.01 to 3.10 Å. Of the host's atoms, these have drawn apart: In–In from 2.78 to 3.58 Å and In–In from 2.78 to 4.01 Å. The sheet bends by 0.3 Å across the cell.", "In the screened hybrid the charge +1 is stable over less than 0.15 eV, which is within the method's error."], "host_values": {"lattice_constants_Å": {"HSE06": [4.039], "r²SCAN+rVV10": [4.007], "rev-vdW-DF2": [4.049]}, "bonds_in_HSE06_Å": {"In–Se": [2.65], "In–In": [2.8]}, "band_gap_eV": {"HSE06": 2.27, "screened hybrid": 3.18, "r²SCAN+rVV10": 2.07, "rev-vdW-DF2": 1.46, "r²SCAN+rVV10 with spin–orbit coupling": 2.05, "G₀W₀ from r²SCAN, on HSE06's structure": 3.02}, "valence_band_from_the_vacuum_eV": {"HSE06": -6.43, "screened hybrid": -6.95, "r²SCAN+rVV10": -6.27, "rev-vdW-DF2": -6.16, "r²SCAN+rVV10 with spin–orbit coupling": -6.24}, "static_screening_length_in_r²SCAN+rVV10_Å": 40.1, "carriers_trapped_by_the_perfect_sheet": {"about": "In the same cells and methods, the sheet with no defect was searched for a pair of holes or of electrons that traps itself, from joined atoms and broken bonds, and in HSE06 for a single carrier, from a few distortions. A positive depth means that they are lower trapped than in the band, and a negative one that the state is metastable. No barrier to trapping was calculated, and none of this was checked against a measurement.", "states": [{"carriers": "a hole", "structure_in_HSE06": "No bond is made or broken. The largest moment is 0.09 μB, on Se.", "transition": "(+1/0)", "above_the_valence_band_eV": {"HSE06": -0.24, "screened hybrid": 0.2}}, {"carriers": "two holes", "structure_in_HSE06": "One In lies 1.09 Å outwards from a site of In, with 3 Se at 2.52 Å. One In lies 1.09 Å outwards from a site of In, with 3 Se at 2.52 Å. Those two sites are 2.80 Å apart, one above the other.", "transition": "(+2/0)", "above_the_valence_band_eV": {"HSE06": -0.41, "screened hybrid": -0.05, "r²SCAN+rVV10": -0.74}}]}, "formation_energy_eV_per_formula_unit": {"HSE06": -1.29, "r²SCAN+rVV10": -1.2, "rev-vdW-DF2": -0.89}}, "formation_energy_when_neutral_eV": {"from O₂ gas and solid Se (P3_121)": {"HSE06": -2.32, "r²SCAN+rVV10": -2.99, "rev-vdW-DF2": -2.92}, "on the two limits": "They are lower bounds, since a guest's own compounds with the host's elements may form first, which can raise them by several eV.", "In-rich, with O from O₂ gas": {"HSE06": -3.61, "r²SCAN+rVV10": -4.19, "rev-vdW-DF2": -3.8}, "Se-rich, with O from O₂ gas": {"HSE06": -2.32, "r²SCAN+rVV10": -2.99, "rev-vdW-DF2": -2.92}}, "charge_with_the_Fermi_level_at_mid_gap": {"HSE06": "0", "screened hybrid": "0", "r²SCAN+rVV10": "0", "rev-vdW-DF2": "0"}, "charges_stable_within_the_gap": {"HSE06": [0], "screened hybrid": [1, 0, -2]}, "charge_transition_levels": [{"transition": "(+2/+1)", "from_the_vacuum_eV": {"HSE06": -6.89, "screened hybrid": -7.14, "r²SCAN+rVV10": -7.2, "r²SCAN+rVV10 with spin–orbit coupling": -7.21}, "above_the_valence_band_eV": {"HSE06": -0.46, "screened hybrid": -0.2, "r²SCAN+rVV10": -0.93, "r²SCAN+rVV10 with spin–orbit coupling": -0.97}, "below_the_conduction_band_eV": {"HSE06": 2.72, "screened hybrid": 3.38, "r²SCAN+rVV10": 3.0, "r²SCAN+rVV10 with spin–orbit coupling": 3.01}, "notes_on_the_results": {"caution": ["In HSE06 and the screened hybrid the perfect sheet's own level for trapped holes is deeper than this one or within 0.2 eV of it, so in this step the defect holds them little better, if at all. At the charge +2, r²SCAN+rVV10 has another shape or spin than HSE06, and rev-vdW-DF2 starts from that."]}}, {"transition": "(+1/0)", "from_the_vacuum_eV": {"HSE06": -6.62, "screened hybrid": -6.69, "r²SCAN+rVV10": -6.5, "r²SCAN+rVV10 with spin–orbit coupling": -6.48}, "above_the_valence_band_eV": {"HSE06": -0.19, "screened hybrid": 0.26, "r²SCAN+rVV10": -0.23, "r²SCAN+rVV10 with spin–orbit coupling": -0.24}, "below_the_conduction_band_eV": {"HSE06": 2.45, "screened hybrid": 2.92, "r²SCAN+rVV10": 2.3, "r²SCAN+rVV10 with spin–orbit coupling": 2.29}, "notes_on_the_results": {"caution": ["In HSE06 and the screened hybrid the perfect sheet's own level for trapped holes is deeper than this one or within 0.2 eV of it, so in this step the defect holds them little better, if at all."]}}, {"transition": "(0/-1)", "caution": "Some of these results are doubtful; see the notes after them.", "from_the_vacuum_eV": {"HSE06": -3.58, "screened hybrid": -3.77, "r²SCAN+rVV10": -3.87, "rev-vdW-DF2": -3.95, "r²SCAN+rVV10 with spin–orbit coupling": -3.86}, "above_the_valence_band_eV": {"HSE06": 2.85, "screened hybrid": 3.18, "r²SCAN+rVV10": 2.4, "rev-vdW-DF2": 2.21, "r²SCAN+rVV10 with spin–orbit coupling": 2.38}, "below_the_conduction_band_eV": {"HSE06": -0.58, "screened hybrid": 0.0, "r²SCAN+rVV10": -0.33, "rev-vdW-DF2": -0.75, "r²SCAN+rVV10 with spin–orbit coupling": -0.33}, "notes_on_the_results": {"caution": ["At the charge -1 the carrier is lower when spread over the cell in HSE06 and r²SCAN+rVV10, where a higher state that holds it is counted. In HSE06 the charge -1 is never the lowest (negative U)."]}}, {"transition": "(-1/-2)", "caution": "Some of these results are doubtful; see the notes after them.", "from_the_vacuum_eV": {"HSE06": -4.14, "screened hybrid": -4.2, "r²SCAN+rVV10": -4.12, "rev-vdW-DF2": -4.25, "r²SCAN+rVV10 with spin–orbit coupling": -4.12}, "above_the_valence_band_eV": {"HSE06": 2.29, "screened hybrid": 2.75, "r²SCAN+rVV10": 2.14, "rev-vdW-DF2": 1.91, "r²SCAN+rVV10 with spin–orbit coupling": 2.12}, "below_the_conduction_band_eV": {"HSE06": -0.02, "screened hybrid": 0.43, "r²SCAN+rVV10": -0.07, "rev-vdW-DF2": -0.45, "r²SCAN+rVV10 with spin–orbit coupling": -0.07}, "notes_on_the_results": {"caution": ["At the charge -1 the carrier is lower when spread over the cell in HSE06 and r²SCAN+rVV10, where a higher state that holds it is counted. In HSE06 the charge -1 is never the lowest (negative U)."]}}, {"transition": "(0/-2)", "from_the_vacuum_eV": {"HSE06": -3.86, "screened hybrid": -3.98, "r²SCAN+rVV10": -4.0, "rev-vdW-DF2": -4.1, "r²SCAN+rVV10 with spin–orbit coupling": -3.99}, "above_the_valence_band_eV": {"HSE06": 2.57, "screened hybrid": 2.96, "r²SCAN+rVV10": 2.27, "rev-vdW-DF2": 2.06, "r²SCAN+rVV10 with spin–orbit coupling": 2.25}, "below_the_conduction_band_eV": {"HSE06": -0.3, "screened hybrid": 0.21, "r²SCAN+rVV10": -0.2, "rev-vdW-DF2": -0.6, "r²SCAN+rVV10 with spin–orbit coupling": -0.2}}], "agreement_of_the_methods": "HSE06, r²SCAN+rVV10 and rev-vdW-DF2 agree on the sign of the formation energy from the elements, and span 0.67 eV, or 22% of the largest. HSE06, screened hybrid, r²SCAN+rVV10 and rev-vdW-DF2 agree on its charge at mid-gap. From the vacuum, the 3 functionals' (+2/+1) levels span 0.31 eV, or 14% of HSE06's gap. From the vacuum, the 3 functionals' (+1/0) levels span 0.19 eV, or 8% of HSE06's gap. From the vacuum, the 4 functionals' (0/-1) levels span 0.37 eV, or 16% of HSE06's gap. From the vacuum, the 4 functionals' (-1/-2) levels span 0.13 eV, or 6% of HSE06's gap. From the vacuum, the 4 functionals' (0/-2) levels span 0.24 eV, or 11% of HSE06's gap.", "states": [{"charge": 2, "method": "HSE06", "net_spin_μB": 0, "structure": "One In lies 1.01 Å outwards and 0.30 Å sideways from a site of In, with 1 O at 2.02 Å and 2 Se at 2.54 Å. One In lies 1.20 Å outwards and 0.06 Å sideways from a site of In, with 3 Se at 2.52 Å. One O lies 0.40 Å inwards and 0.07 Å sideways from a site of Se, with 3 In at 2.02 and 2.20 (×2) Å. One O lies 0.13 Å from the sheet's middle plane, bridging two atoms, with 2 In at 1.98 Å. Of the host's atoms, these have drawn apart: In–In from 2.80 to 3.73 Å. The sheet bends by 0.2 Å across the cell.", "Bader_charges_e": ["In +1.34", "In +1.11", "O -1.25", "O -1.29"], "one_electron_levels_in_the_gap_eV": {"HSE06": ["1.74: empty, 47% on In, 42% on Se, 11% on O", "2.04: empty, 53% on Se, 45% on In"], "r²SCAN+rVV10 with spin–orbit coupling": ["1.06 (×2): empty", "1.70 (×2): empty", "2.00 (×2): empty"]}, "charge_correction_eV": 2.78, "nearest_atoms": ["In -1.13 0.18 2.30", "In -1.32 0.34 -2.71", "O 0.60 -0.85 2.10", "O 1.85 0.32 -0.28", "In 2.42 0.26 1.61", "In 2.64 0.40 -2.11", "In 0.63 -2.89 1.29", "Se -1.36 2.86 -2.80", "Se 0.72 -1.01 -3.34", "Se -3.53 -0.88 -2.75", "Se -3.39 -0.90 2.64", "Se -1.27 2.70 2.60", "Se 2.72 2.85 -2.95", "In 0.64 -3.06 -1.53", "Se 2.62 2.64 2.68", "Se -1.29 -4.20 2.58", "Se 2.58 -4.16 2.53", "In 0.79 3.88 -1.50", "Se 4.57 -0.82 2.57", "In 0.77 3.86 1.29", "In -3.44 3.83 1.37", "Se 4.79 -0.85 -2.81", "In -5.43 0.41 1.39", "In -3.46 3.88 -1.43", "In -5.47 0.42 -1.41"], "next_states_found": [{"higher_by_eV": {"HSE06": 0.08}, "net_spin_μB": 0, "structure": "One O lies 0.27 Å inwards and 0.22 Å sideways from a site of Se, with 3 In at 2.09, 2.12 and 2.15 Å. One O lies 0.26 Å from the sheet's middle plane, in a hollow, with 3 In at 2.09, 2.14 and 2.23 Å. Around a taken site of Se, In–In has closed from 4.04 to 3.54 Å. Of the host's atoms, these have drawn together: In–In from 4.04 to 3.10 Å. Of the host's atoms, these have drawn apart: In–In from 2.80 to 3.60 Å and In–In from 2.80 to 4.17 Å. The sheet bends by 0.4 Å across the cell."}]}, {"charge": 1, "method": "HSE06", "net_spin_μB": 1, "structure": "One O lies 0.62 Å inwards and 0.06 Å sideways from a site of Se, with 3 In at 2.12 (×2) and 2.15 Å. One O lies 0.08 Å from the sheet's middle plane, bridging two atoms, with 2 In at 1.99 Å. Around a taken site of Se, In–In has closed from 4.04 to 3.53 Å and In–In has closed from 4.04 to 3.55 Å. Of the host's atoms, these have drawn apart: In–In from 2.80 to 3.76 Å.", "largest_moments_μB": ["Se 0.10", "Se 0.10", "Se 0.09", "Se 0.09", "In 0.09", "In 0.09", "Se 0.08"], "Bader_charges_e": ["O -1.27", "O -1.30"], "one_electron_levels_in_the_gap_eV": {"HSE06": ["0.29: down, empty, 64% on Se, 35% on In"], "r²SCAN+rVV10 with spin–orbit coupling": ["0.08: empty"]}, "charge_correction_eV": 0.68, "nearest_atoms": ["O -0.73 -0.87 1.90", "O 0.73 0.87 -0.19", "In 1.22 0.43 -2.07", "In 1.04 0.29 1.69", "In -2.48 0.13 1.22", "In -0.70 -2.92 1.27", "In -0.55 3.83 -1.48", "Se 1.36 2.86 -3.02", "Se 1.27 2.67 2.81", "In -0.56 3.82 1.31", "In -2.64 0.22 -1.57", "Se -0.79 -0.91 -3.07", "Se -2.59 2.53 2.41", "Se -4.58 -0.83 2.57", "Se -2.65 -4.20 2.56", "Se 1.24 -4.21 2.57", "Se 3.21 -0.84 2.58", "Se 3.38 -0.85 -2.77", "In 3.29 3.82 -1.45"], "next_states_found": [{"higher_by_eV": {"HSE06": 0.02}, "net_spin_μB": 1, "structure": "One O lies 0.61 Å inwards and 0.07 Å sideways from a site of Se, with 3 In at 2.10 and 2.15 (×2) Å. One O lies 0.09 Å from the sheet's middle plane, bridging two atoms, with 2 In at 2.00 Å. Around a taken site of Se, In–In has closed from 4.04 to 3.49 Å. Of the host's atoms, these have drawn apart: In–In from 2.80 to 3.72 Å."}, {"higher_by_eV": {"HSE06": 0.05}, "net_spin_μB": 1, "structure": "One O lies 0.50 Å inwards and 0.13 Å sideways from a site of Se, with 3 In at 2.12 (×2) and 2.14 Å. One O lies 0.10 Å from the sheet's middle plane, bridging two atoms, with 3 In at 2.05, 2.07 and 2.41 Å. Around a taken site of Se, In–In has closed from 4.04 to 3.53 Å. Of the host's atoms, these have drawn together: In–In from 4.04 to 3.21 Å. Of the host's atoms, these have drawn apart: In–In from 2.80 to 3.66 Å. The sheet bends by 0.2 Å across the cell."}]}, {"charge": 0, "method": "HSE06", "net_spin_μB": 0, "structure": "One O lies 0.63 Å inwards from a site of Se, with 3 In at 2.12 and 2.15 (×2) Å. One O lies 0.07 Å from the sheet's middle plane, bridging two atoms, with 2 In at 1.98 Å. Of the host's atoms, these have drawn apart: In–In from 2.80 to 3.78 Å.", "Bader_charges_e": ["O -1.27", "O -1.30"], "one_electron_levels_in_the_gap_eV": {"HSE06": [], "r²SCAN+rVV10 with spin–orbit coupling": ["0.04 (×2): filled"]}, "nearest_atoms": ["O -0.77 -0.86 1.90", "O 0.77 0.86 -0.18", "In 1.18 0.42 -2.07", "In 1.00 0.28 1.70", "In -0.75 -2.91 1.27", "In -2.53 0.18 1.23", "Se 1.30 2.86 -3.01", "In -0.66 3.80 -1.48", "Se 1.21 2.67 2.81", "In -0.67 3.79 1.31", "Se -0.84 -0.91 -3.05", "In -2.70 0.28 -1.56", "Se -2.66 2.52 2.51", "Se -4.63 -0.83 2.56", "Se 1.19 -4.21 2.56", "Se -2.69 -4.21 2.56", "Se 3.17 -0.86 2.60", "In 3.22 3.80 -1.44", "Se 3.34 -0.86 -2.78", "In 3.19 3.74 1.38", "In -0.74 -3.09 -1.54"]}, {"charge": -1, "method": "HSE06", "net_spin_μB": 1, "structure": "One O lies 0.62 Å inwards and 0.11 Å sideways from a site of Se, with 3 In at 2.11, 2.14 and 2.16 Å. One O lies 0.31 Å from the sheet's middle plane, in a hollow, with 3 In at 2.13, 2.20 and 2.34 Å. Around a taken site of Se, In–In has closed from 4.04 to 3.31 Å.", "largest_moments_μB": ["In 0.24", "O 0.18", "In 0.16", "Se 0.14", "Se 0.10"], "Bader_charges_e": ["O -1.27", "O -1.28"], "one_electron_levels_in_the_gap_eV": {"HSE06": ["0.13: up, filled, 63% on Se, 34% on In", "0.21: up, filled, 61% on Se, 35% on In", "1.10: up, filled, 45% on In, 39% on Se, 16% on O", "0.14: down, filled, 62% on Se, 35% on In", "0.23: down, filled, 60% on Se, 35% on In, 5% on O"], "r²SCAN+rVV10 with spin–orbit coupling": ["0.18 (×2): filled", "0.24 (×2): filled", "1.00: filled", "1.80: empty"]}, "charge_correction_eV": 0.67, "nearest_atoms": ["O -0.22 -1.09 1.95", "O 0.22 1.09 0.24", "In -0.23 -3.10 1.32", "In 1.50 0.13 1.64", "In -1.76 0.13 1.05", "In 1.47 0.34 -1.41", "In -0.11 3.41 1.21", "In -0.23 3.75 -1.54", "In -2.32 0.12 -1.66", "Se 1.79 2.52 2.84", "Se -2.15 2.36 2.49", "Se 1.80 2.58 -2.79", "Se -0.26 -1.00 -2.92", "Se -4.04 -0.93 2.49", "Se 1.72 -4.39 2.62", "Se -2.21 -4.38 2.57", "Se 3.71 -0.99 2.66", "In -0.25 -3.22 -1.50"], "next_states_found": [{"higher_by_eV": {"HSE06": 0.04}, "net_spin_μB": 1, "structure": "One O lies 0.85 Å inwards and 0.10 Å sideways from a site of Se, with 3 In at 2.12 and 2.14 (×2) Å. One O lies 0.39 Å from the sheet's middle plane, in a hollow, with 4 In at 2.17, 2.21 and 2.36 (×2) Å. Around a taken site of Se, In–In has closed from 4.04 to 3.35 Å. The sheet bends by 0.2 Å across the cell."}]}, {"charge": -2, "method": "HSE06", "net_spin_μB": 0, "structure": "One O lies 0.69 Å inwards and 0.12 Å sideways from a site of Se, with 3 In at 2.07 and 2.18 (×2) Å. One O lies 0.64 Å from the sheet's middle plane, in a hollow, with 3 In at 2.12 (×2) and 2.15 Å. Around a taken site of Se, In–In has closed from 4.04 to 3.29 Å.", "Bader_charges_e": ["O -1.27", "O -1.32"], "one_electron_levels_in_the_gap_eV": {"HSE06": ["0.00: filled, 65% on Se, 34% on In", "0.09 (×2): filled, 64% on Se, 34% on In", "0.48: filled, 55% on Se, 37% on In, 8% on O", "0.54: filled, 46% on Se, 40% on In, 14% on O", "0.58: filled, 47% on Se, 39% on In, 14% on O"], "r²SCAN+rVV10 with spin–orbit coupling": ["0.02 (×2): filled", "0.10 (×4): filled", "0.50 (×2): filled", "0.62 (×2): filled", "0.66 (×2): filled"]}, "charge_correction_eV": 2.71, "nearest_atoms": ["O 0.00 -1.23 1.91", "O 0.00 1.23 0.63", "In 0.00 -3.21 1.30", "In -1.64 0.07 1.31", "In 1.64 0.07 1.31", "In 0.00 3.22 1.46", "In 0.00 3.57 -1.32", "In 2.04 0.01 -1.46", "In -2.04 0.01 -1.46", "Se -2.10 2.33 2.83", "Se 2.10 2.33 2.84", "Se 1.97 -4.50 2.58", "Se -1.97 -4.50 2.58", "Se 3.89 -1.10 2.64", "Se -3.89 -1.10 2.64", "In 0.00 -3.35 -1.51", "Se -2.00 2.40 -2.68", "Se 2.00 2.40 -2.68"]}], "lowest_neutral_shapes_of_the_search": [{"method": "r²SCAN+rVV10, roughly, in the small cell", "above_the_lowest_eV": 0.0, "net_spin_μB": 0, "structure": "One O lies 0.59 Å inwards and 0.05 Å sideways from a site of Se, with 3 In at 2.13 and 2.16 (×2) Å. One O lies 0.05 Å from the sheet's middle plane, bridging two atoms, with 2 In at 2.00 Å. Of the host's atoms, these have drawn apart: In–In from 2.78 to 3.71 Å."}, {"method": "r²SCAN+rVV10, roughly, in the small cell", "above_the_lowest_eV": 1.54, "net_spin_μB": 0, "structure": "One O lies 0.83 Å inwards and 0.18 Å sideways from a site of Se, with 3 In at 2.12 (×2) and 2.14 Å. One O lies 0.24 Å beyond the sheet's outer plane of atoms, with 1 Se at 1.76 Å and 1 In at 2.06 Å. Of the host's atoms, these have drawn apart: In–Se from 2.64 to 3.46 Å."}, {"method": "r²SCAN+rVV10, roughly, in the small cell", "above_the_lowest_eV": 1.59, "net_spin_μB": 0, "structure": "One O lies 0.79 Å inwards and 0.18 Å sideways from a site of Se, with 3 In at 2.12 (×2) and 2.14 Å. One O lies 1.66 Å from the sheet's middle plane, bridging two atoms, with 1 Se at 1.82 Å and 1 In at 2.07 Å. Around a taken site of Se, In–In has closed from 4.01 to 3.44 Å. Of the host's atoms, these have drawn apart: In–Se from 2.64 to 3.54 Å."}], "run_times": ["r²SCAN+rVV10 single point in our DFT code (36 atoms): 12 s on 4 vCPUs (AMD EPYC).", "r²SCAN+rVV10 rough relaxations of the search, up to eight in turn, in our DFT code, 18 runs (37 atoms): 58 to 1,139 s each on 4 vCPUs (AMD EPYC, Intel Xeon).", "relaxations with a learned potential, and not DFT (37 atoms): 15 s on one shared H100.", "relaxations with the learned potential PET-MAD, and not DFT (37 atoms): 144 s on 16 vCPUs (AMD EPYC).", "r²SCAN+rVV10 single point in our DFT code, 6 runs (144 to 145 atoms): 93 to 335 s each on 16 vCPUs (AMD EPYC, Intel Xeon).", "r²SCAN+rVV10 relaxation in our DFT code, 5 runs (145 atoms): 187 to 367 s each on 16 vCPUs (AMD EPYC, Intel Xeon).", "r²SCAN+rVV10 relaxation in our DFT code, in which at least one calculation stopped for want of memory, 4 runs (145 atoms): 180 to 492 s each on 16 vCPUs (AMD EPYC).", "r²SCAN+rVV10 relaxation in our DFT code, 4 runs (145 atoms): 30 to 34 s each on one H200.", "HSE06 single point in our DFT code (144 atoms): 19 s on one H100.", "HSE06 relaxation in our DFT code, 6 runs (145 atoms): 457 to 858 s each on 16 vCPUs (AMD EPYC, Intel Xeon).", "HSE06 relaxation in our DFT code, 8 runs (145 atoms): 20 to 40 s each on one H200.", "HSE06 relaxation in our DFT code, in which at least one calculation stopped for want of memory, 2 runs (145 atoms): 2,429 to 5,132 s each on 16 vCPUs (AMD EPYC, Intel Xeon).", "HSE06 relaxation in our DFT code, 2 runs (145 atoms): 1,385 to 2,505 s each on 60 vCPUs (Intel Xeon).", "HSE06 search for a lower electronic state in our DFT code, 5 runs (145 atoms): 71 to 89 s each on one H100.", "r²SCAN+rVV10 search for a lower electronic state in our DFT code, in which at least one calculation stopped for want of memory, 4 runs (145 atoms): 167 to 331 s each on 16 vCPUs (AMD EPYC, Intel Xeon).", "r²SCAN+rVV10 search for a lower electronic state in our DFT code, 2 runs (145 atoms): 19 to 30 s each on one H100.", "screened hybrid single point in our DFT code (144 atoms): 60 s on one H200.", "screened hybrid single point with a search for a lower electronic state in our DFT code, 2 runs (145 atoms): 94 to 124 s each on one H100.", "rev-vdW-DF2 single point in our DFT code (144 atoms): 96 s on 16 vCPUs (AMD EPYC).", "rev-vdW-DF2 relaxation with a search for a lower electronic state in our DFT code, 5 runs (145 atoms): 143 to 2,115 s each on 16 vCPUs (AMD EPYC, Intel Xeon).", "r²SCAN+rVV10 spin–orbit single point in our DFT code (144 atoms): 19 s on one H200.", "r²SCAN+rVV10 spin–orbit single point with a search for a lower electronic state in our DFT code, 2 runs (145 atoms): 21 to 24 s each on one H100.", "HSE06 search for a lower electronic state in our DFT code, 3 runs (145 atoms): 68 to 79 s each on one H200.", "r²SCAN+rVV10 search for a lower electronic state in our DFT code (145 atoms): 646 s on 16 vCPUs (AMD EPYC).", "screened hybrid single point with a search for a lower electronic state in our DFT code, 3 runs (145 atoms): 91 to 222 s each on one H200.", "r²SCAN+rVV10 spin–orbit single point with a search for a lower electronic state in our DFT code, 3 runs (145 atoms): 20 to 67 s each on one H200.", "r²SCAN+rVV10 search for a lower electronic state in our DFT code, 2 runs (145 atoms): 20 to 22 s each on one H200.", "r²SCAN+rVV10 single point in our DFT code, in which at least one calculation stopped for want of memory (145 atoms): 183 s on 16 vCPUs (AMD EPYC).", "r²SCAN+rVV10 single point in our DFT code (145 atoms): 13 s on one H200."]}